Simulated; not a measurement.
{"formula": "PtGe13Si17P", "space_group": "P1", "property": "Bader charges", "method": {"name": "r²SCAN, with Bader's analysis of the density", "program": "our DFT code", "known_error": "In our tests on over 100 crystals, our DFT code's and VASP's mean charges of an element differed by 0.01 e in the median, and by about 0.3 e at most, in perchlorates, where our DFT code's match a calculation with all the electrons."}, "notes": ["Sites are numbered by element in the order of the structure's list, and are given only where an element's atoms differ by 0.05 e or more.", "A Bader charge is not an oxidation state: in a salt it's usually smaller, and in an alloy it also counts how the atoms share the space.", "Our own script averages the atoms' charges, and gives any maximum of the density on a bond between two like atoms of a non-metal or metalloid to those atoms.", "Electrons between the atoms, as in an electride, count as an atom's unless the density has a maximum there.", "The values leave out spin–orbit coupling."], "structure": {"cell": {"a": 6.811, "b": 10.246, "c": 10.298, "alpha": 81.16, "beta": 83.93, "gamma": 71.52}, "sites": [["Pt", "1a", 0.0029, 0.003, 0], ["Ge", "1a", 0.3458, 0.8025, 0.3474], ["Ge", "1a", 0.3504, 0.6703, 0.7218], ["Ge", "1a", 0.3492, 0.2914, 0.8579], ["Ge", "1a", 0.4726, 0.1844, 0.4287], ["Ge", "1a", 0.4858, 0.0526, 0.8064], ["Ge", "1a", 0.4823, 0.6837, 0.9318], ["Ge", "1a", 0.4784, 0.5606, 0.3052], ["Ge", "1a", 0.8447, 0.3563, 0.6653], ["Ge", "1a", 0.863, 0.9712, 0.8035], ["Ge", "1a", 0.8606, 0.6035, 0.9157], ["Ge", "1a", 0.9699, 0.3588, 0.8778], ["Ge", "1a", 0.9776, 0.1169, 0.6182], ["Ge", "1a", 0.9759, 0.5028, 0.4899], ["Si", "1a", 0.3393, 0.5497, 0.105], ["Si", "1a", 0.3365, 0.1726, 0.2231], ["Si", "1a", 0.3502, 0.0404, 0.6032], ["Si", "1a", 0.3491, 0.4198, 0.4789], ["Si", "1a", 0.4658, 0.3173, 0.0614], ["Si", "1a", 0.4724, 0.432, 0.68], ["Si", "1a", 0.4808, 0.8132, 0.5506], ["Si", "1a", 0.48, 0.9408, 0.1723], ["Si", "1a", 0.8281, 0.2225, 0.0545], ["Si", "1a", 0.8482, 0.7394, 0.5343], ["Si", "1a", 0.8464, 0.8751, 0.1561], ["Si", "1a", 0.8472, 0.11, 0.4125], ["Si", "1a", 0.8518, 0.4879, 0.285], ["Si", "1a", 0.9699, 0.8811, 0.3618], ["Si", "1a", 0.9782, 0.7449, 0.7368], ["Si", "1a", 0.9686, 0.2528, 0.2431], ["Si", "1a", 0.9735, 0.636, 0.1179], ["P", "1a", 0.3611, 0.9151, 0.9799]], "relaxed_in": "r²SCAN", "starting_structure": "a calculated one from the Open Quantum Materials Database"}, "values": {"mean_charges_e": {"Pt": -1.29, "Ge": -0.15, "Si": 0.23, "P": -0.79}, "charges_of_unlike_sites_e": {"Ge1": -0.26, "Ge2": -0.28, "Ge3": -0.19, "Ge4": -0.34, "Ge5": 0.08, "Ge6": 0.08, "Ge7": -0.28, "Ge8": -0.09, "Ge9": 0.12, "Ge10": -0.19, "Ge11": -0.09, "Ge12": -0.19, "Ge13": -0.27, "Si1": 0.17, "Si2": 0.07, "Si3": 0.25, "Si4": 0.27, "Si5": 0.09, "Si6": 0.27, "Si7": 0.19, "Si8": 0.51, "Si9": 0.64, "Si10": 0.09, "Si11": 0.68, "Si12": 0.16, "Si13": 0.16, "Si14": 0.07, "Si15": 0.25, "Si16": 0.02, "Si17": 0.08}, "mean_basin_volumes_Å3": {"Pt": 28.2, "Ge": 22.4, "Si": 19.4, "P": 22.6}}, "ground_state": {"method": "r²SCAN", "program": "our DFT code", "energy_above_hull_meV_per_atom": 66, "magnetic_order": "none"}, "run_times": {"this_property": ["Our DFT code, r²SCAN single point with Bader charges (32 atoms, 144 k-points): 3.5 min on 16 vCPUs (Intel Xeon)."]}}